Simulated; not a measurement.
{"formula": "Sr3NiRhO6", "space_group": "R-3c", "property": "refractive index and optical absorption", "method": {"name": "r²SCAN+U by independent particles, moved to HSE06's gap, without excitons, local fields, phonons or spin–orbit coupling", "program": "dft", "known_error": "We have no test on magnets, and in our tests on 54 other crystals with direct gaps over 1.2 eV, it missed the refractive index measured below the gap by 3% on average."}, "notes": ["The onsets share the error of HSE06's gap. In our tests on 44 magnetic insulators of 3d metals, HSE06 missed the measured gap, mostly an edge of absorption, by 0.7 eV on average, and was usually too wide.", "Coordinates of k are in the reciprocal axes of the conventional cell.", "The remaining notes are on the crystal's structure and ground state.", "r²SCAN+U can choose the wrong magnetic order, or give one to a crystal that really has none."], "caution": "Some of these results are doubtful; see the notes after them.", "structure": {"cell": {"a": 9.593, "c": 11.057}, "sites": [["Sr", "18e", 0.3657, 0, 0.25], ["Ni", "6a", 0, 0, 0.25], ["Rh", "6b", 0, 0, 0], ["O", "36f", 0.0259, 0.174, 0.3863]], "relaxed_in": "r²SCAN+U (U = 2.4 eV on Ni)", "starting_structure": "a calculated one from the Materials Project"}, "values": {"refractive_index_at_long_wavelengths": 2.51, "electronic_permittivity": 6.44, "refractive_index_at_589_nm": 1.12, "refractive_index_at_589_nm_by_polarisation": {"across c": 1.56, "along c": 0.26}, "birefringence_at_long_wavelengths": 0.826, "birefringence_at_589_nm": 1.394, "abbe_number": null, "onset_of_direct_absorption_at_1_per_μm_eV": 1.55, "onset_above_band_gap_eV": 0.11, "onset_of_direct_absorption_at_10_per_μm_eV": 1.56, "direct_absorption_at_589_nm_per_μm": 20, "efficiency_of_an_ideal_solar_cell_0.5_μm_thick_by_direct_absorption_percent": 24.4}, "ground_state": {"method": "r²SCAN+U", "program": "dft", "energy_above_hull_meV_per_atom": 3, "magnetic_order": "ferrimagnetic", "kind_of_order_is_decided_in_this_method": false}, "notes_on_the_results": {"notes": ["Every transition is moved up by 1.35 eV, which makes the least direct gap 1.55 eV, as in HSE06. The band gap in HSE06 is 1.44 eV, and without phonons nothing is absorbed between the two.", "The transition across r²SCAN+U's least direct gap, at a point near k = (0.04, 0.31, 0.74), is weak: its Kane energy 2|p|²/m is 0.04 eV, as a mean over polarisations (0.00 across c and 0.10 along c). No transition at that point up to 3.0 eV higher has a mean Kane energy of 1 eV. But absorption is strong just above that gap, so the transition across the least direct gap doesn't describe the edge.", "Up to 9 eV, the mean ε₂, smoothed, has 6 peaks, of which the lowest in energy and the most prominent are 12 at 1.7 eV, 1.9 at 2.9 eV, 5.3 at 6.2 eV and 6.3 at 7.5 eV.", "Light of 589 nm lies above the direct gap, so the index there is the real part of a complex one, which we haven't tested and which can change fast with the wavelength. The mean index rises by 0.0415 from 656 to 486 nm, for an Abbe number of 3.1, which doesn't count, since the crystal absorbs at or near those wavelengths.", "The mean indices, the absorption, its onsets and the efficiency are from n and k averaged over the three principal polarisations, whose permittivities are the eigenvalues of the complex tensor. The electronic permittivity is the mean of those eigenvalues in the static limit, and so needn't be the mean index squared. At 589 nm the three polarisations have indices of 0.26, 1.46 and 1.65, and coefficients 4πk/λ of 54, 5.3 and 2.1 per μm. The calculated state has less symmetry than the space group, so the principal polarisations aren't those that the space group singles out, and this spectrum is that of one domain. A figure across c is from ε averaged over that plane. Where the polarisations differ much, a real film or powder can be far from their mean, depending on its grains' size and orientation. For the first polarisation, ε₁ is negative, and a flat face would reflect 87% of the light, so the coefficient says how fast light dies away inside the crystal, and not how much of a beam is absorbed. Strong transitions at lower photon energies push at least one polarisation's ε₁ near or below zero there. Local fields and those transitions' lifetimes would move and weaken that resonance, so the values at this wavelength are only rough.", "Sunlight (AM1.5G) offers 31.2 mA/cm² above the band gap of 1.44 eV, of which a film 500 nm thick on a mirror, with no reflection at its front, absorbs 23.3 by direct transitions. With only the radiative loss of a perfect absorber with that gap, a film's efficiency would be 24.4%. That is as uncertain as the absorption near the edge.", "At photon energies where a polarisation has a negative ε₁ and an ε₂ under 0.05, it reflects light and hardly absorbs it, so its k counts as zero in the absorption, the onsets and the efficiency.", "The shift exceeds the gap that it corrects, so the strength of the absorption near the edge is uncertain. Where that absorption is strong, the index is uncertain too, even at long wavelengths. In a magnet one shift for all transitions is crude, and those within an ion's own shell, which colour many such crystals, are missing. Its magnetic order, with its orbitals, has less symmetry than the given structure, and so adds to any difference between polarisations. Domains, or warmth, would average that part out.", "The order of its spins splits polarisations that the given structure makes alike, so the spread of the onsets is unsure, and the birefringence may owe something to that order.", "HSE06 can hold up moments and open a false gap in a compound of a 4d or 5d metal that is really a metal, as many ruthenates and molybdates are.", "The remaining notes are on the crystal's structure and ground state.", "A distortion to a lower symmetry strains the crystal by up to 0.8% and shifts atoms by up to 0.04 Å, which is averaged out in the structure that is given.", "The crystal has moments on Rh, which has no U, and in our tests on such compounds so narrow a gap in r²SCAN+U was typically a seventh of HSE06's.", "The ground state leaves out spin–orbit coupling, which is strong on Rh, and can change or remove the moments, and with them the order and any gap."]}, "run_times": {"this_property": ["HSE06 single point with band energies (22 atoms, 30 k-points, bands at 7 k-points, spin-polarised): 1.9 min on 16 vCPUs (AMD EPYC).", "r²SCAN+U single point with independent-particle optics, 2 runs (22 atoms, 320 k-points, spin-polarised): 2.5 min (1 k-point for the optics, 76 empty bands) and 37 min (115 empty bands) on 16 vCPUs (AMD EPYC).", "Together these used 11 vCPU-hours."]}}